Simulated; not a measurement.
{"formula": "YAgAu6", "space_group": "C2/m", "property": "orbital make-up of the electronic states", "method": {"name": "r²SCAN, with Löwdin's projections of the states", "program": "our DFT code", "known_error": "In our tests on 61 crystals, our DFT code and VASP agreed within 0.05 eV on a centre and 1 point on a share nine times in ten, but another choice of orbitals often changes a share by 10 to 60% of itself, and typically moves a centre by 0.1 eV, or by 0.3 for an early metal's d and 0.7 for a metal's p."}, "notes": ["Our DFT code projects the states on free atoms' orbitals, made orthogonal by Löwdin's method, and our own script averages over energy, so counts and shares are approximate.", "A shell's centre is the mean energy of the middle 80% of its filled states, over all its element's atoms, and its marks are the means around their 10% and 90% points. Its count includes its share of the bonds, so a formally empty shell has one too.", "Energies are from the Fermi level, and states are counted down to −12 eV, or −17 for Y 4d. A shell may have gaps between its marks, so its centre is a mean and needn't be a level. Weight in a distant band can pull a mark far out, and the centre too.", "Densities of states are of both spins, and are converged to about 5%, except beside narrow peaks and in dips. Those at the Fermi level are averaged over about 0.1 eV, so beside a steep edge they take in its tail.", "The d shell of Y is wide enough to take in part of the neighbours' states, so its weight in the filled states and at the Fermi level can be too high.", "These states are calculated without spin–orbit coupling, which would split Au 5d."], "caution": "Some of these results are doubtful; see the notes after them.", "values": {"filled_shells": {"Y 4d": {"electrons_per_atom": 2.2, "centre_eV": -3.43, "lower_mark_eV": -6.4, "upper_mark_eV": -0.4}, "Ag 4d": {"electrons_per_atom": 9.9, "centre_eV": -4.51, "lower_mark_eV": -6.2, "upper_mark_eV": -3.0}, "Au 5d": {"electrons_per_atom": 9.7, "centre_eV": -4.48, "lower_mark_eV": -6.2, "upper_mark_eV": -2.8}}, "states_at_the_fermi_level_per_eV_per_atom": 0.34, "mean_states_per_eV_per_atom_in_ranges_from_the_fermi_level": {"−1.5 to 0 eV": 0.3, "−0.3 to 0 eV": 0.34, "0 to 0.3 eV": 0.33, "0 to 1.5 eV": 0.31}, "shares_at_the_fermi_level_percent": {"Y 4d": 24, "Au 5d": 18, "Ag 4d": 2, "the rest": 56}, "states_at_the_fermi_level_per_eV_per_atom_of_its_element": {"Y 4d": 0.66, "Ag 4d": 0.044, "Au 5d": 0.083}}, "structure": {"cell": {"a": 9.225, "b": 4.299, "c": 8.506, "beta": 117.75}, "sites": [["Y", "2a", 0, 0, 0], ["Ag", "2c", 0, 0, 0.5], ["Au", "4i", 0.2475, 0, 0.383], ["Au", "4i", 0.2482, 0, 0.8631], ["Au", "4i", 0.4935, 0, 0.2513]], "relaxed_in": "r²SCAN", "starting_structure": "a calculated one from the Alexandria database"}, "ground_state": {"method": "r²SCAN", "program": "our DFT code", "energy_above_hull_meV_per_atom": 29, "magnetic_order": "none"}, "notes_on_the_results": {"notes": ["Within 1.5 eV of the Fermi level the density of states, per eV and atom and averaged over about 0.1 eV, is highest (0.35) at −0.25 eV. Within 1.5 eV of the Fermi level it is lowest (0.25) at −1.25 eV.", "The rest of the states lies in shells that aren't named, such as most elements' outer s, or in no orbital, as between the atoms. At the Fermi level it is so large that the named shells are a poor description. Most metals' empty p shells aren't projected on, so their neighbours' counts and shares take in part of that weight."]}, "run_times": {"this_property": ["Our DFT code, r²SCAN single point with density of states (8 atoms, 9×9×9 k-mesh, 17×17×17 k-mesh for the density of states): 94 s on 16 vCPUs (Intel Xeon)."]}}